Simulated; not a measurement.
{"formula": "Ni5Pd", "space_group": "Cmmm", "property": "magnetic moments under pressure", "method": {"name": "r²SCAN, from cells of slightly less and more volume with the shape and atoms relaxed, at 0 K", "program": "dft", "known_error": "In our tests of r²SCAN on three strongly magnetic metals, the net moment's fall with pressure was within 12% of the measured one in two of them, but three times too small in YFe₂, and in 29 crystals whose d ln m/d ln V was 1 or more, another meta-GGA found no magnetic order in half, and typically differed by a factor of two in the rest."}, "notes": ["The remaining notes are on the crystal's structure and ground state.", "r²SCAN can give a metal moments that are too large, or that the real one lacks, and can choose the wrong order."], "structure": {"cell": {"a": 3.57, "b": 10.667, "c": 3.571}, "sites": [["Ni", "2a", 0, 0, 0], ["Ni", "4i", 0, 0.3283, 0], ["Ni", "4j", 0, 0.172, 0.5], ["Pd", "2c", 0.5, 0, 0.5]], "relaxed_in": "r²SCAN", "starting_structure": "a calculated one from the Alexandria database"}, "values": {"log_moment_slope_with_log_volume": 0.8, "hydrostatic_bulk_modulus_GPa": 208}, "ground_state": {"method": "r²SCAN", "program": "dft", "energy_above_hull_meV_per_atom": 33, "magnetic_order": "ferromagnetic"}, "notes_on_the_results": {"notes": ["With 2% less and more volume (steps of 0.02 in ln V), and the shape and atoms relaxed, in the same magnetic order, the pressure changes by +4.37 and −3.94 GPa, which is a bulk modulus of 208 GPa. Each 1% of volume changes a by 0.33%, b by 0.35% and c by 0.32%.", "The integral of the spin density's size, which is 0.84 μB per atom, changes by −1.53% when squeezed and by +1.66% when stretched, so d ln m/d ln V is 0.80. The net moment changes by −0.055 and +0.062 μB per formula unit."]}, "run_times": {"this_property": ["r²SCAN relaxation in a fixed cell, 6 runs (6 atoms, 1,344 k-points, spin-polarised): from 20 s (2 steps) to 30 s (3 steps) on 16 vCPUs (AMD EPYC), summing to 2.6 min."]}}